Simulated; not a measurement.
{"formula": "PtP2O6", "space_group": "Pmna", "property": "band gap under pressure", "method": {"name": "r²SCAN, from cells of slightly less and more volume with the shape and atoms relaxed, at 0 K", "program": "dft", "known_error": "In our tests of r²SCAN on nine mostly stiff crystals without moments, the gap's dE/d ln V was on average 1.0 eV from the measured one and its dE/dP 7 meV per GPa, though a soft crystal's error per GPa can be many times that."}, "notes": ["The slopes leave out spin–orbit coupling, which can change them.", "The remaining notes are on the crystal's structure and ground state.", "In our tests on compounds of Rh, Ir, Pd, Pt or Au with oxygen or a halogen, the gap in r²SCAN was typically 30 to 50% narrower than HSE06's, which may itself be too wide.", "With spin–orbit coupling a gap in r²SCAN is usually too narrow, so it needn't be nearer the real one than the gap without."], "caution": "Some of these results are doubtful; see the notes after them.", "structure": {"cell": {"a": 12.47, "b": 4.584, "c": 4.286}, "sites": [["Pt", "2a", 0, 0, 0], ["P", "4f", 0.1723, 0.5, 0], ["O", "4g", 0.25, 0.3531, 0.25], ["O", "8i", 0.114, 0.264, 0.8277]], "relaxed_in": "r²SCAN", "starting_structure": "a guess, made by putting other elements into another crystal's structure, and relaxing or resizing it with learned potentials"}, "values": {"gap_slope_with_pressure_meV_per_GPa": 18.2, "gap_slope_with_log_volume_eV": -0.54, "least_direct_gap_slope_with_log_volume_eV": -0.93, "hydrostatic_bulk_modulus_GPa": 29.9}, "ground_state": {"method": "r²SCAN", "program": "dft", "energy_above_hull_meV_per_atom": 0, "band_gap_eV": 2.9, "band_gap_with_spin_orbit_eV": 2.68, "magnetic_order": "none"}, "notes_on_the_results": {"notes": ["With 2% less and more volume (steps of 0.02 in ln V), and the shape and atoms relaxed, the pressure changes by +0.62 and −0.58 GPa, which is a bulk modulus of 29.9 GPa. Each 1% of volume changes a by −0.04%, b by 0.51% and c by 0.53%.", "The r²SCAN gap changes by +11 meV when squeezed and by −11 meV when stretched, so dE/d ln V is −0.54 eV and dE/dP is 18.2 meV per GPa.", "The least direct gap changes by +19 meV when squeezed and by −19 meV when stretched, so its dE/d ln V is −0.93 eV and its dE/dP is 31.1 meV per GPa.", "A slope of under 1 eV in the volume is within the method's error, so even its sign is unsure."]}, "run_times": {"this_property": ["r²SCAN relaxation in a fixed cell, 6 runs (18 atoms, 168 k-points): from 8 s (3 steps) to 20 s (6 steps) on 16 vCPUs (AMD EPYC), summing to 91 s.", "r²SCAN single point with band energies, 3 runs (18 atoms, 40 k-points, bands at 38 k-points): 16 to 18 s each on 4 vCPUs (AMD EPYC), summing to 51 s.", "Together these used 28 vCPU-minutes."]}}